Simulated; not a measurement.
{"film": "amorphous Si₄O₅N₂", "guest": "Hf", "method": "Plane-wave PAW DFT in our DFT code, at Γ, in fixed periodic cells with one added atom of the guest. Many starts were proposed by a learned potential, and r²SCAN found every structure here, with a cutoff of 330 eV, coarse grids and a held total spin. Energies are single points at those structures, with a free spin and the program's search for lower electronic states, in r²SCAN, r²SCAN+rVV10 and PBEsol at 570 eV, and in HSE06 and DD-PBE0 at 510 eV. (The cutoffs are smooth, and the program's warnings quote their upper ends, 10% higher.) Another method may prefer another site, spin or path than r²SCAN's. DD-PBE0 is PBE0 with 1/ε∞ of exact exchange, here 0.39. A full shell with a wide gap was tested for a magnetic state only in r²SCAN. There is no spin–orbit coupling, and no thermal or zero-point term. A cell's highest filled and lowest empty Kohn–Sham levels are given where they lie at the guest, shifted for its images, which can put them outside the gap.", "cells": "The film is modelled by 6 periodic cells, with no surface, which were chosen from 32 for a low energy, a wide gap and few dangling bonds. First learned NEP potentials quenched them from the melt at a median rate of about 4 K/ps and a chosen density, with springs against gas molecules, and the learned PET-MAD-S 1.6 annealed those. r²SCAN, in an earlier build of our DFT code, then aged each by keeping whichever of over 100 local disturbances lowered it, and r²SCAN+rVV10 relaxed it to zero stress. This record uses 2 of them.", "check_against_measurements": "We found no measured energy of solution or charge level to check these against. Ten ions' bonds in silica, two silicate glasses and As₂Se₃ were a mean of 3.7% from those in X-ray absorption, and mostly too long, which missed our mark of 3%. The measured ions have compensating charges nearby, which these lack, and six are in a glass of another composition.", "known_errors": "Cells scatter by a median 0.14 eV, and in 10 trials another seed's first search moved the stablest energy by a mean of 0.15 eV (each about 6% of a typical one), and at worst by 0.65 eV. In cells four times as large, 9 energies at charge +1 moved by a mean of 0.02 eV (about 1%), 16 at +2 by 0.10 eV (2%), and 10 at higher charges by 0.25 eV (5%), and at worst by 0.53 eV. About a tenth of charged sites have a potential that is centred away from the guest, and can be further off. VASP's r²SCAN, at the same structures, differed from 21 energies of solution by a mean of 0.04 eV (1.5%). A search twice as hard found a site over 0.1 eV lower for 16 of 81 charges, and ended that much higher for 3. Real films have rarer and deeper sites, and other defects, than a few small cells do, and their density may differ.", "film_alone": {"atoms_in_a_cell": {"N": 20, "O": 50, "Si": 40}, "density_g_per_cm3": 2.5, "r²SCAN_permittivity_at_Γ_as_a_median_of_three_cells": {"static": 4.71, "optical": 2.55}, "gap_at_Γ_eV": {"r²SCAN": 4.7, "r²SCAN+rVV10": 4.6, "PBEsol": 4.09, "HSE06": 5.65, "DD-PBE0": 7.7}}, "definitions": "An energy of solution is that of moving one atom from its own crystal (hcp Hf, relaxed in each semilocal method on a dense mesh), or from the vacuum, to the lowest site found in a cell. Any electrons go to or from the middle of that method's gap. A real contact sets another Fermi level, and each eV higher adds the charge × 1 eV, so a negative energy needn't mean that the metal dissolves. A charge is the whole cell's, and needn't be the guest's oxidation state. Its images are corrected by Kumagai and Oba's scheme. Charges from 0 to +3 were tried. A learned potential relaxed over 100 starts in a cell, in its voids and its bonds, and at each charge r²SCAN relaxed the lowest few and some others. The guest replaces no atom, so a slow reaction with the film could end lower. A charge has values only if r²SCAN leaves no loose electron, hole or spin in the film in at least half of the cells, though the film's own bonds may take up or give a pair of electrons. A level under 0 or over the gap lies in a band. Two of the film's atoms count as bonded up to 0.33 Å over their covalent radii's sum, unless both are Si, Ge, B or P and they share two or more N, O or C neighbours. A bond is listed as broken or made only if their distance also changes by over 0.5 Å, and a metal's contacts with metals, Si or Ge aren't listed.", "stablest_charge_at_mid-gap": {"r²SCAN": "+1", "r²SCAN+rVV10": "+1", "PBEsol": "+1", "HSE06": "+1", "DD-PBE0": "+1"}, "references'_moments_μB": {"the_free_atom": 2.0}, "mean_charge_levels_over_the_valence_edge_eV": {"r²SCAN": {"+3/+2": -0.53, "+2/+1": 1.32, "+1/0": 2.61}, "r²SCAN+rVV10": {"+3/+2": -0.52, "+2/+1": 1.31, "+1/0": 2.63}, "PBEsol": {"+3/+2": -0.84, "+2/+1": 1.21, "+1/0": 2.2}, "HSE06": {"+3/+2": 0.05, "+2/+1": 2.06, "+1/0": 3.13}, "DD-PBE0": {"+3/+2": 1.18, "+2/+1": 3.19, "+1/0": 4.26}}, "methods_agree_on": {"the_stablest_charge": true, "the_sign_from_its_crystal": false, "the_sign_from_the_free_atom": true}, "by_charge": {"+3": {"mean_from_its_crystal_eV": {"r²SCAN": 3.92, "r²SCAN+rVV10": 3.65, "PBEsol": 4.03}, "mean_from_the_free_atom_eV": {"r²SCAN": -2.44, "r²SCAN+rVV10": -3.03, "PBEsol": -3.03, "HSE06": -2.48, "DD-PBE0": -2.82}, "r²SCAN_lowest_sites": {"cell 1": {"charge_correction_in_that_eV": 2.98, "film's_bonds_changed": {"broken": {"Si–N": 1}, "made": {"Si–O": 1}}, "guest's_Bader_charge_e": 2.11, "cell's_moment_μB": 1.0, "guest's_Hirshfeld_moment_μB": 0.8, "highest_filled_level": {"over_the_film's_valence_edge_eV": -0.7, "share_on_the_guest": 0.73}, "lowest_empty_level": {"over_the_film's_valence_edge_eV": 1.28, "share_on_the_guest": 0.73}}, "cell 2": {"from_its_crystal_eV": 4.11, "charge_correction_in_that_eV": 3.06, "film's_bonds_changed": {"broken": {"Si–N": 1, "Si–O": 1}}, "neighbours_Å": "O 1.88, N 2.08, O 2.24, O 2.40, N 2.78, Si 2.98", "guest's_Bader_charge_e": 2.45, "cell's_moment_μB": 1.0, "guest's_Hirshfeld_moment_μB": 0.34, "lowest_empty_level": {"over_the_film's_valence_edge_eV": -0.79, "share_on_the_guest": 0.32}, "atoms_within_3.6_Å_of_the_guest_xyz": "O -0.68 -1.16 1.32; N -1.88 0.82 -0.38; O 1.61 -1.48 -0.49; O 1.86 -0.22 1.49; N -0.13 -1.32 -2.44; Si 0.64 2.61 1.28; Si 2.82 -1.36 0.69; Si 1.55 -1.82 -2.14; Si -3.21 -0.32 -0.25; O -0.61 2.37 -2.13; Si -2.10 2.15 -1.47; Si -0.45 -2.32 2.46; O 1.71 2.95 0.17; O 1.09 1.93 2.64; Si -1.63 -2.28 -2.14"}}}}, "notes_on_the_results": {"doubts": ["At charge +1 in cell 2, in r²SCAN, r²SCAN+rVV10, PBEsol, HSE06 and DD-PBE0, much of the spin lies in the film, away from the guest."]}, "run_times": ["the guest's starting places, by geometry alone, 2 runs: 8 to 10 s each on 4 vCPUs (AMD EPYC 9755).", "relaxations with a learned potential, and not DFT, 16 runs (111 atoms): 8 to 40 s each on one shared H100.", "relaxations at each charge, in r²SCAN at the searches' cutoff, in our DFT code, 2 runs (111 atoms): 129 to 143 s each on one H100.", "single points in r²SCAN, then r²SCAN+rVV10, then PBEsol, with the search for lower states, in our DFT code, 10 runs (110 to 111 atoms): 59 to 336 s each on 8 vCPUs (AMD EPYC, AMD EPYC 9755).", "single points in HSE06, then DD-PBE0, with the search for lower states, in our DFT code, 2 runs (110 atoms): 13 s each on one H200.", "single points in HSE06, then DD-PBE0, with the search for lower states, in our DFT code, 8 runs (111 atoms): 23 to 37 s each on one H100.", "relaxations of the film with the guest taken out, in r²SCAN at the searches' cutoff, in our DFT code, 2 runs (110 atoms): 503 to 537 s each on 4 vCPUs (AMD EPYC 9755).", "single points in r²SCAN, with the search for lower states, in our DFT code (110 atoms): 106 s on 8 vCPUs (AMD EPYC 9755).", "the free atom in r²SCAN, in our DFT code (1 atoms): 132 s on 8 vCPUs (AMD EPYC).", "the free atom in r²SCAN+rVV10, in our DFT code (1 atoms): 177 s on 8 vCPUs (AMD EPYC).", "the free atom in PBEsol, in our DFT code (1 atoms): 54 s on 8 vCPUs (AMD EPYC).", "the free atom in HSE06, in our DFT code (1 atoms): 108 s on 8 vCPUs (AMD EPYC).", "the free atom in DD-PBE0, in our DFT code (1 atoms): 253 s on 8 vCPUs (AMD EPYC).", "the guest's own crystal, relaxed in r²SCAN, in our DFT code (2 atoms): 23 s on 8 vCPUs (AMD EPYC).", "the guest's own crystal, relaxed in r²SCAN+rVV10, in our DFT code (2 atoms): 26 s on 8 vCPUs (AMD EPYC).", "the guest's own crystal, relaxed in PBEsol, in our DFT code (2 atoms): 13 s on 8 vCPUs (AMD EPYC)."]}